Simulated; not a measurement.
{"formula": "Cs6K3AlSb4", "space_group": "P6_3/mmc", "property": "electric field gradients and quadrupole couplings", "method": {"name": "r²SCAN+rVV10", "program": "dft", "known_error": "In our tests on 74 crystals, 83 quadrupole couplings of various elements lay typically 10% from the measured ones, and within 25% four times in five, though small ones can be far off."}, "notes": ["The gradients are for atoms at rest. Vzz is the tensor's principal value of largest size. A coupling is the size of eQVzz/h, for the isotope's tabulated quadrupole moment Q (Stone, IAEA, INDC(NDS)-0833, 2021). A site's number counts its element's sites in the structure's order.", "Spin–orbit coupling is left out, which can move the gradients at and beside Sb. In our tests it moved some heavy elements' by next to nothing, and Bi's in Bi₂Se₃ by over half.", "The remaining notes are on the crystal's structure and ground state.", "Without spin–orbit coupling, a narrow gap in r²SCAN+rVV10 of a compound of Sb, Te, Hg or Tl can be too wide as well as too narrow."], "values": {"sites": {"Cs": {"Vzz_1e21_V_per_m2": 6.68, "asymmetry": 0.11, "isotope": "133Cs", "quadrupole_coupling_size_MHz": 0.554, "highest_NQR_line_MHz": 0.119}, "K": {"Vzz_1e21_V_per_m2": -1.89, "asymmetry": 0.25, "isotope": "39K", "quadrupole_coupling_size_MHz": 2.76, "highest_NQR_line_MHz": 1.39}, "Al": {"Vzz_1e21_V_per_m2": 4.22, "asymmetry": 0.0, "isotope": "27Al", "quadrupole_coupling_size_MHz": 15.0, "highest_NQR_line_MHz": 4.49}, "Sb1": {"Vzz_1e21_V_per_m2": -0.43, "asymmetry": 0.0, "Vzz_axis": "along c", "isotope": "121Sb", "quadrupole_coupling_size_MHz": 5.7, "highest_NQR_line_MHz": 1.71}, "Sb2": {"Vzz_1e21_V_per_m2": -15.9, "asymmetry": 0.76, "Vzz_axis": "at right angles to c", "isotope": "121Sb", "quadrupole_coupling_size_MHz": 208, "highest_NQR_line_MHz": 57.3}}}, "structure": {"cell": {"a": 10.948, "c": 11.463}, "sites": [["Cs", "12k", 0.2094, 0.4188, 0.5426], ["K", "6h", 0.1193, 0.2386, 0.25], ["Al", "2c", "1/3", "2/3", 0.25], ["Sb", "2a", 0, 0, 0], ["Sb", "6h", 0.4731, 0.9462, 0.25]], "relaxed_in": "r²SCAN+rVV10", "starting_structure": "a measured one from the Crystallography Open Database"}, "ground_state": {"method": "r²SCAN+rVV10", "program": "dft", "energy_above_hull_meV_per_atom": 0, "magnetic_order": "none"}, "notes_on_the_results": {"notes": ["By Löwdin's projections, Sb1's p orbital along the axis of Vzz holds 1.53 electrons, and the two across it 1.39 each on average; Sb2's p orbital along the axis of Vzz holds 1.50 electrons, and the two across it 1.25 each on average. These counts move charge from anions to cations, so they compare only between sites with like neighbours, and to about 0.03 electron. In our tests such counts followed large changes of a gradient, but not always those of about 10%."]}, "run_times": {"this_property": ["r²SCAN+rVV10 single point with electric field gradients (28 atoms, 4×4×4 k-mesh): 17 s on 16 vCPUs (AMD EPYC).", "r²SCAN+rVV10 single point (28 atoms, 4×4×4 k-mesh): 33 s on 16 vCPUs (AMD EPYC).", "Together these used 13 vCPU-minutes."]}}